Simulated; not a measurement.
{"reaction": "MoOCl4 + H2O → MoOCl3(OH) + HCl", "what": "Exchange of Cl in tetrachlorooxomolybdenum with H2O, in the gas", "ligands": {"OH": "hydroxo"}, "about": "Each species is calculated as one uncharged molecule in vacuum, in its lowest form found, whatever its form in a real solid, liquid or vapour. Molecules are chosen to fill series, and some have never been made.", "series": ["Exchange of Cl in MoOCl4 with a co-reactant, in the gas"], "method": {"program": "The DFT code, in Gaussian basis sets, with all electrons and scalar relativity (X2C).", "structures": "Shapes, conformers and spins were searched with the learned potential OrbMol-v2. The lowest few of each spin were then relaxed in PBE0-D3(BJ), which also gave the harmonic vibrations. That used x2c-TZVPPall on C and H, and the energies' basis on other atoms.", "energies": "Single points on those structures, each with a search for lower electronic states, in x2c-TZVPPall (quadruple zeta from K on) with added diffuse functions, and with no counterpoise correction. Open shells are unrestricted, and so is a singlet where that lowers it. Each species has the spin that is lowest in ωB97M-V, which is the main method. ωB97M(2) is a double hybrid.", "CCSD(T)": "On restricted Hartree–Fock orbitals, in x2c-TZVPPall, plus MP2's change on going to x2c-QZVPPall with added diffuse functions. Hf to Hg instead have cc-pwCVTZ-PP and cc-pwCVQZ-PP, with core potentials. The valence is correlated, with any shells just under it, and the rest is frozen. It isn't extrapolated to a complete basis.", "thermal_terms": "An ideal gas at 1 bar, of rigid rotors with PBE0-D3(BJ)'s unscaled harmonic vibrations. The entropy of modes under about 100 cm⁻¹ is damped by Grimme's formula. Only one conformer counts, so entropies and free energies of floppy molecules are rough. All the methods share these terms, and the spin–orbit shift.", "charges_and_bond_orders": "Intrinsic charges and spin populations come from the DFT code's own form of intrinsic atomic orbitals, and bond orders are Wiberg–Mayer indices in similar orbitals.", "spin_orbit_coupling": "Its shift is that of self-consistent two-component PBE0, in a triple-zeta basis with spin–orbit core potentials on heavy atoms. A light degenerate radical has its first-order lowering instead, and a free F, Cl or Br atom has its hydride's shift plus that lowering (an atom's from the DFT code's built-in PBE atom)."}, "check_against_measurements": "This reaction counts as unchecked, as the check had too few cases like it. On 30 measured exchange enthalpies (nearly all the mean, per ligand, of replacing all of a centre's halides, methyls or hydrides with HF or water), ωB97M-V is off by a mean of 5 kJ/mol (11%), and passes the marks that were set beforehand.", "check_of_the_search": "Of 139 random reactions that were searched again, with 2.5 times the effort and other random starts, 0 of 263 species and 2 of 32 saddles came out over 4 kJ/mol lower. The largest fall in a barrier was 41 kJ/mol (13%). The reaction enthalpies moved by a mean of 0.1 kJ/mol (0.04%). That leaves out 1 whose repeat hadn't ended.", "products_less_reactants": {"enthalpy_at_298_K_kJ_per_mol": {"ωB97M-V": 1.3, "PBE0-D3(BJ)": 11.1, "r²SCAN-D4": 6.6, "ωB97M(2)": 5.1, "CCSD(T)": 4.8}, "agreement": "The 5 values leave its sign open, as at least one is within 4 kJ/mol of zero. They span 10 kJ/mol.", "its_parts_kJ_per_mol": {"ωB97M-V electronic energy": 9.1, "spin–orbit shift": 0.1, "PBE0-D3(BJ) zero-point energy": -7.3, "heating to 298 K": -0.6}, "PBE0-D3(BJ)_entropy_at_298_K_J_per_mol_K": 9, "ωB97M-V_Gibbs_energy_at_1_bar_kJ_per_mol": {"298 K": -1, "500 K": -3, "700 K": -4}, "D3(BJ)_dispersion's_part_of_PBE0's_value_kJ_per_mol": 2.8}, "barrier": {"path": "One step, in the reactant's spin, in which one molecule of the co-reactant binds to the centre, and passes a hydrogen to the leaving ligand's donor atom. No other mechanism was searched, and one may be faster. Any complex of the two reactants isn't calculated here. Where a Lewis acid meets a base such as NH3 or H2O, the barrier from their complex can be higher by 100 kJ/mol or more.", "search": "It's the lowest found in 16 tries with the learned potential OrbMol-v2, refined in PBE0-D3(BJ). It was followed downhill to both sides in PBE0-D3(BJ) too.", "check_against_measurements": "This kind of step is unchecked, as the check had no such case. A check on 9 measured activation energies (of β-hydride elimination from alkyls of B, Al and Ga, and of the decay of SiH4, Si2H6 and GeH4) missed its marks, as only 5 gave a saddle in PBE0. With ωB97M-V added for such saddles, 9 of the same cases give one, and ωB97M-V is off by a mean of 10 kJ/mol (6.3%), and most on Si2H6, whose saddle lies under its products. Its changes between like molecules are 83% off, and too few are clear for a verdict.", "from_the_separate_reactants_to_the_saddle_without_tunnelling": {"enthalpy_at_298_K_kJ_per_mol": {"ωB97M-V": 24.9, "PBE0-D3(BJ)": 24.0, "r²SCAN-D4": 14.5, "ωB97M(2)": 22.7, "CCSD(T)": 24.5}, "agreement": "The 5 values agree on its sign. They span 10 kJ/mol, or 42% of ωB97M-V's.", "its_parts_kJ_per_mol": {"ωB97M-V electronic energy": 34.5, "spin–orbit shift": 0.1, "PBE0-D3(BJ) zero-point energy": -3.7, "heating to 298 K": -5.9}, "PBE0-D3(BJ)_entropy_at_298_K_J_per_mol_K": -144, "ωB97M-V_Gibbs_energy_at_1_bar_kJ_per_mol": {"298 K": 68, "500 K": 98, "700 K": 127}, "D3(BJ)_dispersion's_part_of_PBE0's_value_kJ_per_mol": -10.4}, "saddle_in_PBE0-D3(BJ)": {"imaginary_wavenumber_cm⁻¹": 665, "breaking": [{"bond": "O–H", "length_Å": 1.29, "order": 0.34}, {"bond": "Mo–Cl", "length_Å": 2.889, "order": 0.17}], "forming": [{"bond": "Cl–H", "length_Å": 1.486, "order": 0.55}, {"bond": "Mo–O", "length_Å": 2.052, "order": 0.53}], "moving_hydrogen's_intrinsic_charge_e": 0.28, "centre's_intrinsic_charge_e": 1.53, "atoms_Å": "Mo 0.000 0.000 0.000; O 0.536 -0.717 1.369; Cl -1.394 0.985 -2.331; Cl 0.482 -1.655 -1.457; Cl 1.687 1.338 -0.593; Cl -1.160 1.702 1.015; O -1.899 -0.716 -0.299; H -1.953 -0.006 -1.375; H -2.532 -0.326 0.314"}}, "rates": {"method": "Transition-state theory for this one path, with no tunnelling or recrossing, for a free precursor molecule in 100 Pa of the co-reactant. It's capped where the step or its reverse would outrun the collisions of hard spheres 5 Å across. Where the two bind by over about 90 kJ/mol, most of the precursor can be held as their complex, and reacts more slowly than this. It's the forward rate alone, in the high-pressure limit, so a small molecule at a reactor's pressure can be far slower, and a surface far faster. The rates aren't checked against measurements, and an error of 10 kJ/mol changes one 8-fold at 300 °C. The methods share their entropies, whose error can be tenfold too, and isn't in the spread.", "200 °C": {"log10_of_the_rate_per_s": {"ωB97M-V": -0.3, "PBE0-D3(BJ)": -0.2, "r²SCAN-D4": 0.8, "ωB97M(2)": -0.1, "CCSD(T)": -0.3}, "spread_across_methods_in_powers_of_ten": 1.2, "in_ωB97M-V": {"set_by": "the saddle", "ΔH_kJ_per_mol": 25, "log10_of_the_prefactor_of_exp(−ΔH/RT)_per_s": 2.4}}, "300 °C": {"log10_of_the_rate_per_s": {"ωB97M-V": 0.2, "PBE0-D3(BJ)": 0.3, "r²SCAN-D4": 1.2, "ωB97M(2)": 0.4, "CCSD(T)": 0.3}, "spread_across_methods_in_powers_of_ten": 1.0, "in_ωB97M-V": {"set_by": "the saddle", "ΔH_kJ_per_mol": 25, "log10_of_the_prefactor_of_exp(−ΔH/RT)_per_s": 2.5}}, "400 °C": {"log10_of_the_rate_per_s": {"ωB97M-V": 0.6, "PBE0-D3(BJ)": 0.7, "r²SCAN-D4": 1.4, "ωB97M(2)": 0.8, "CCSD(T)": 0.7}, "spread_across_methods_in_powers_of_ten": 0.8, "in_ωB97M-V": {"set_by": "the saddle", "ΔH_kJ_per_mol": 26, "log10_of_the_prefactor_of_exp(−ΔH/RT)_per_s": 2.7}}}, "species": [{"species": "MoOCl4", "name": "tetrachlorooxomolybdenum", "formula": "Cl4MoO", "spin": "singlet", "starts_relaxed": {"by the learned potential": 16, "by DFT, until clearly higher": 3}, "in_PBE0-D3(BJ)": {"bonds_to_the_centre": [{"ligand": "O", "count": 1, "distances_Å": {"Mo–O": 1.633}, "bond_order": 2.02, "relaxed_force_constant_N_per_m": 952, "ligand's_intrinsic_charge_e": -0.33}, {"ligand": "Cl", "count": 4, "distances_Å": {"Mo–Cl": 2.278}, "bond_order": 0.87, "relaxed_force_constant_N_per_m": 212, "ligand's_intrinsic_charge_e": -0.28}], "angles_degrees": {"Cl–Mo–Cl": [86, 87, 151], "Cl–Mo–O": [104]}, "centre's_charge_e": {"intrinsic": 1.46, "Bader": 2.42}, "dipole_moment_D": 0.14, "highest_filled_level_eV": -8.86, "orbital_gap_eV": 3.27, "zero_point_energy_kJ_per_mol": 23.4, "entropy_at_298_K_J_per_mol_K": 379, "strongest_harmonic_infrared_bands_[cm⁻¹,km/mol]": [[153, 33], [263, 2], [404, 6], [414, 396], [1096, 101]], "atoms_Å": "Mo 0.000 0.000 0.000; O -0.665 -0.714 1.310; Cl -1.781 0.538 -1.315; Cl 0.373 -1.719 -1.449; Cl 2.239 -0.049 0.415; Cl 0.089 2.211 0.545"}}, {"species": "H2O", "name": "water", "formula": "H2O", "smiles": "O", "spin": "singlet"}, {"species": "MoOCl3(OH)", "name": "trichloro(hydroxo)oxomolybdenum", "formula": "HCl3MoO2", "spin": "singlet", "starts_relaxed": {"by the learned potential": 24, "by DFT, until clearly higher": 3}, "in_PBE0-D3(BJ)": {"bonds_to_the_centre": [{"ligand": "O", "count": 1, "distances_Å": {"Mo–O": 1.637}, "bond_order": 1.99, "relaxed_force_constant_N_per_m": 940, "ligand's_intrinsic_charge_e": -0.36}, {"ligand": "Cl", "count": 2, "distances_Å": {"Mo–Cl": 2.279}, "bond_order": 0.84, "relaxed_force_constant_N_per_m": 130, "ligand's_intrinsic_charge_e": -0.32}, {"ligand": "Cl", "count": 1, "distances_Å": {"Mo–Cl": 2.314}, "bond_order": 0.77, "relaxed_force_constant_N_per_m": 94, "ligand's_intrinsic_charge_e": -0.36}, {"ligand": "OH", "count": 1, "distances_Å": {"Mo–O": 1.855}, "bond_order": 1.0, "relaxed_force_constant_N_per_m": 377, "ligand's_intrinsic_charge_e": -0.24}], "angles_degrees": {"Cl–Mo–Cl": [84, 87, 142], "Cl–Mo–O": [84, 90, 101, 108, 110, 157], "O–Mo–O": [101]}, "centre's_charge_e": {"intrinsic": 1.58, "Bader": 2.54}, "dipole_moment_D": 2.24, "highest_filled_level_eV": -8.7, "orbital_gap_eV": 3.78, "zero_point_energy_kJ_per_mol": 54.9, "entropy_at_298_K_J_per_mol_K": 390, "strongest_harmonic_infrared_bands_[cm⁻¹,km/mol]": [[409, 123], [444, 189], [628, 275], [1094, 124], [3867, 243]], "atoms_Å": "Mo 0.000 0.000 0.000; O 1.628 -0.166 -0.044; Cl -0.830 -0.598 -2.037; Cl -0.664 0.701 2.103; Cl -0.633 -2.065 0.747; O -0.197 1.787 -0.458; H -0.971 2.335 -0.296"}}, {"species": "HCl", "name": "hydrogen chloride", "formula": "HCl", "smiles": "Cl", "spin": "singlet"}], "run_times": ["search over shapes, conformers and spins, with the learned potential OrbMol-v2, 4 runs (2 to 7 atoms): 9 to 41 s each on 4 vCPUs (AMD EPYC).", "PBE0-D3(BJ) relaxations and vibrations, in the DFT code, 4 runs (2 to 7 atoms): 4 to 486 s each on 4 vCPUs (AMD EPYC).", "single points in four functionals, with PBE0's charges and bond orders, in the DFT code, 4 runs (2 to 7 atoms): 8 to 111 s each on 4 vCPUs (AMD EPYC).", "PBE0 single points without and with spin–orbit coupling, in the DFT code, 5 runs (2 to 9 atoms): 3 to 16 s each on 4 vCPUs (AMD EPYC).", "CCSD(T) in a triple-zeta basis, and MP2 in a quadruple-zeta one, in the DFT code, 3 runs (6 to 9 atoms): 35 to 91 s each on 16 vCPUs (AMD EPYC).", "CCSD(T) in a triple-zeta basis, and MP2 in a quadruple-zeta one, in the DFT code, 2 runs (2 to 3 atoms): 3 s each on 4 vCPUs (AMD EPYC).", "search for the saddle point, with the learned potential OrbMol-v2 (9 atoms): 111 s on 4 vCPUs (AMD EPYC).", "PBE0-D3(BJ) saddle search and vibrations, in the DFT code (9 atoms): 339 s on 8 vCPUs (AMD EPYC).", "single points in four functionals, with PBE0's charges and bond orders, in the DFT code (9 atoms): 80 s on 8 vCPUs (AMD EPYC)."]}